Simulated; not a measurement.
{"formula": "AlN", "space_group": "F-43m", "property": "formation and cohesive energy", "units": {"formation energy": "eV per atom", "cohesive energy": "eV per atom"}, "notes": ["These energies are for 0 K, without zero-point motion, and without spin–orbit coupling unless their method names it.", "The starting structure is a calculated one from the Materials Cloud three-dimensional crystals database, as copied in the data set Massive Atomic Diversity, with 2 atoms in the primitive cell.", "A method without structure_from relaxed the crystal itself. Its time sums all of its runs on this crystal, with any search of magnetic orders. A method with structure_from starts from that ground state, whose runs its time leaves out, and so does one with relaxed_again_from, which then relaxes the crystal by its own method. Runs on elements and free atoms, which many crystals share, are mostly left out too. Machines differ, so like runs' times can differ severalfold. K-points are counted before symmetry."], "calculated": {"the local density approximation": [{"method": "LDA", "program": "our DFT code", "notes": ["Its PAW files were made for PBE, and in tests two programs' LDA formation energies typically differed by 0.01 eV per atom, and by 0.02 in oxides."], "values": {"formation energy": -1.68}, "vCPU_hours": 0.0078, "longest_run": "Our DFT code, LDA single point (2 atoms, 432 k-points, spin-polarised): 2 s on 4 vCPUs (Intel Xeon)"}], "GGAs": [{"method": "AM05", "program": "VASP 6.6.1", "notes": ["H₂ and N₂ may have been run in smaller boxes in this functional, which moves their energies by about 4 and 3 meV per atom."], "values": {"formation energy": -1.334}}, {"method": "BLYP", "program": "our DFT code", "values": {"formation energy": -1.523}, "vCPU_hours": 0.01, "longest_run": "Our DFT code, BLYP relaxation (2 atoms, 432 k-points, 5 steps): 3 s on 4 vCPUs (AMD EPYC)"}, {"method": "PBE", "program": "our DFT code", "values": {"formation energy": -1.348}, "vCPU_hours": 0.0067, "longest_run": "Our DFT code, PBE single point (2 atoms, 432 k-points, spin-polarised): 1 s on 4 vCPUs (Intel Xeon)"}, {"method": "PBEsol", "program": "our DFT code", "values": {"formation energy": -1.447}, "vCPU_hours": 0.011, "longest_run": "Our DFT code, PBEsol relaxation (2 atoms, 432 k-points, 4 steps): 4 s on 4 vCPUs (Intel Xeon)"}, {"method": "revPBE", "program": "our DFT code", "values": {"formation energy": -1.214}, "vCPU_hours": 0.0089, "longest_run": "Our DFT code, revPBE relaxation (2 atoms, 432 k-points, 5 steps): 2 s on 4 vCPUs (Intel Xeon)"}, {"method": "RPBE", "program": "our DFT code", "values": {"formation energy": -1.194}, "vCPU_hours": 0.011, "longest_run": "Our DFT code, RPBE relaxation (2 atoms, 432 k-points, 5 steps): 3 s on 4 vCPUs (AMD EPYC)"}], "GGAs with dispersion forces": [{"method": "BEEF-vdW", "program": "VASP 6.6.1", "values": {"formation energy": -1.357}}, {"method": "optB86b-vdW", "program": "VASP 6.6.1", "values": {"formation energy": -1.557}}, {"method": "optB88-vdW", "program": "VASP 6.6.1", "values": {"formation energy": -1.646}}, {"method": "PBE+D3", "program": "our DFT code", "values": {"formation energy": -1.439}, "vCPU_hours": 0.0078, "longest_run": "Our DFT code, PBE+D3 single point (2 atoms, 432 k-points, spin-polarised): 1 s on 4 vCPUs (Intel Xeon)"}, {"method": "rev-vdW-DF2", "program": "VASP 6.6.1", "values": {"formation energy": -1.547}}, {"method": "revPBE+D3", "program": "our DFT code", "values": {"formation energy": -1.395}, "vCPU_hours": 0.012, "longest_run": "Our DFT code, revPBE+D3 relaxation (2 atoms, 432 k-points, 4 steps): 4 s on 4 vCPUs (Intel Xeon)"}, {"method": "rVV10", "program": "VASP 6.6.1", "values": {"formation energy": -1.486}}, {"method": "vdW-DF-cx", "program": "VASP 6.6.1", "values": {"formation energy": -1.522}}, {"method": "vdW-DF2", "program": "VASP 6.6.1", "values": {"formation energy": -1.605}}, {"method": "vdW-DF3-opt2", "program": "VASP 6.6.1", "values": {"formation energy": -1.575}}], "meta-GGAs": [{"method": "LAK", "program": "VASP 6.6.1", "values": {"formation energy": -1.531}}, {"method": "MS2", "program": "VASP 6.6.1", "values": {"formation energy": -1.501}}, {"method": "OFR2", "program": "VASP 6.6.1", "notes": ["In our tests this functional took one or more elements, which it isn't run on, to energies that seem too low by over 0.1 eV per atom. A compound could do the same."], "values": {"formation energy": -1.476}}, {"method": "revTPSS", "program": "VASP 6.6.1", "notes": ["In our tests this functional took one or more elements, which it isn't run on, to energies that seem too low by over 0.1 eV per atom. A compound could do the same."], "values": {"formation energy": -1.417}}, {"method": "r²SCAN", "program": "our DFT code", "values": {"formation energy": -1.607, "cohesive energy": 5.8}, "vCPU_hours": 0.014, "longest_run": "Our DFT code, r²SCAN relaxation (2 atoms, 432 k-points, 4 steps): 4 s on 4 vCPUs (Intel Xeon)"}, {"method": "r²SCAN+D3", "program": "our DFT code", "values": {"formation energy": -1.65}, "vCPU_hours": 0.014, "longest_run": "Our DFT code, r²SCAN+D3 relaxation (2 atoms, 432 k-points, 4 steps): 5 s on 4 vCPUs (Intel Xeon)"}, {"method": "r²SCAN+D4", "program": "our DFT code", "values": {"formation energy": -1.661}, "vCPU_hours": 0.01, "longest_run": "Our DFT code, r²SCAN+D4 single point (2 atoms, 432 k-points, spin-polarised): 3 s on 4 vCPUs (AMD EPYC)"}, {"method": "r²SCAN+rVV10", "program": "our DFT code", "values": {"formation energy": -1.654, "cohesive energy": 5.92}, "vCPU_hours": 0.018, "longest_run": "Our DFT code, r²SCAN+rVV10 single point (2 atoms, 432 k-points, spin-polarised): 4 s on 4 vCPUs (AMD EPYC)"}, {"method": "r²SCAN-L", "program": "VASP 6.6.1", "notes": ["In our tests this functional took one or more elements, which it isn't run on, to energies that seem too low by over 0.1 eV per atom. A compound could do the same."], "values": {"formation energy": -1.532}}, {"method": "SCAN", "program": "VASP 6.6.1", "values": {"formation energy": -1.644}}], "hybrid functionals": [{"method": "B3LYP", "program": "our DFT code", "values": {"formation energy": -1.664}, "vCPU_hours": 0.063, "longest_run": "Our DFT code, B3LYP relaxation (2 atoms, 5×5×5 k-mesh, 4 steps): 6 s on 16 vCPUs (Intel Xeon)"}, {"method": "HSE06", "program": "our DFT code", "values": {"formation energy": -1.485}, "vCPU_hours": 0.069, "longest_run": "Our DFT code, r²SCAN relaxation (2 atoms, 432 k-points, 4 steps): 4 s on 4 vCPUs (Intel Xeon)"}, {"method": "HSE06+D3", "program": "our DFT code", "values": {"formation energy": -1.567}, "vCPU_hours": 0.059, "longest_run": "Our DFT code, HSE06+D3 relaxation (2 atoms, 5×5×5 k-mesh, 4 steps): 5 s on 16 vCPUs (Intel Xeon)"}, {"method": "HSEsol", "program": "our DFT code", "values": {"formation energy": -1.572}, "vCPU_hours": 0.099, "longest_run": "Our DFT code, HSEsol relaxation (2 atoms, 5×5×5 k-mesh, 4 steps): 15 s on 16 vCPUs (AMD EPYC)"}, {"method": "PBE0", "program": "our DFT code", "values": {"formation energy": -1.498}, "vCPU_hours": 0.077, "longest_run": "Our DFT code, PBE0 single point with band energies (2 atoms, 6×6×6 k-mesh, bands at 1 k-point): 9 s on 16 vCPUs (AMD EPYC)"}, {"method": "r²SCAN0", "program": "our DFT code", "values": {"formation energy": -1.667}, "vCPU_hours": 0.051, "longest_run": "Our DFT code, r²SCAN relaxation (2 atoms, 432 k-points, 4 steps): 4 s on 4 vCPUs (Intel Xeon)"}, {"method": "r²SCANh", "program": "our DFT code", "values": {"formation energy": -1.631}, "vCPU_hours": 0.086, "longest_run": "Our DFT code, r²SCANh single point with band energies (2 atoms, 6×6×6 k-mesh, bands at 1 k-point): 9 s on 16 vCPUs (Intel Xeon)"}]}}